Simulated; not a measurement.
{"formula": "WPd12Sn3", "space_group": "P4/mmm", "property": "Bader charges", "method": {"name": "r²SCAN, with Bader's analysis of the density", "program": "our DFT code", "known_error": "In our tests on over 100 crystals, our DFT code's and VASP's mean charges of an element differed by 0.01 e in the median, and by about 0.3 e at most, in perchlorates, where our DFT code's match a calculation with all the electrons."}, "notes": ["A Bader charge is not an oxidation state: in a salt it's usually smaller, and in an alloy it also counts how the atoms share the space.", "Our own script averages the atoms' charges, and gives any maximum of the density on a bond between two like atoms of a non-metal or metalloid to those atoms.", "Electrons between the atoms, as in an electride, count as an atom's unless the density has a maximum there.", "The values leave out spin–orbit coupling.", "The remaining notes are on the crystal's structure and ground state.", "The magnetic orders were compared without spin–orbit coupling, which is strong on W, and can change which is lowest.", "r²SCAN can give a metal moments that are too large, or that the real one lacks, and can choose the wrong order."], "caution": "The crystal's structure or ground state is in some doubt; see the notes after the results.", "values": {"mean_charges_e": {"W": 1.12, "Pd": -0.3, "Sn": 0.83}, "mean_basin_volumes_Å3": {"W": 14.2, "Pd": 15.9, "Sn": 15.7}}, "structure": {"cell": {"a": 3.97, "c": 15.981}, "sites": [["W", "1a", 0, 0, 0], ["Pd", "1c", 0.5, 0.5, 0], ["Pd", "1d", 0.5, 0.5, 0.5], ["Pd", "2h", 0.5, 0.5, 0.2443], ["Pd", "4i", 0, 0.5, 0.1168], ["Pd", "4i", 0, 0.5, 0.3734], ["Sn", "1b", 0, 0, 0.5], ["Sn", "2g", 0, 0, 0.2513]], "relaxed_in": "r²SCAN", "starting_structure": "a calculated one from the Alexandria database"}, "ground_state": {"method": "r²SCAN", "program": "our DFT code", "energy_above_hull_meV_per_atom": 43, "magnetic_order": "ferromagnetic", "kind_of_order_is_decided_in_this_method": false}, "notes_on_the_results": {"notes": ["The remaining notes are on the crystal's structure and ground state.", "The magnetic order is undecided, since the lowest states are too close to rank with confidence."]}, "run_times": {"this_property": ["Our DFT code, r²SCAN single point with Bader charges (16 atoms, 1,152 k-points, spin-polarised): 3.7 min on 16 vCPUs (Intel Xeon)."]}}